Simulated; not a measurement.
{"formula": "WFeNiIr", "space_group": "I-4m2", "property": "Mössbauer parameters", "of": {"nucleus": "193Ir"}, "method": {"name": "r²SCAN", "program": "dft", "known_error": "These runs use the DFT code's usual PAW data, as the ground state did."}, "notes": ["The hyperfine field rests on the calculated magnetic order, leaves out its orbital and dipolar parts, which can be as large, and isn't given as a value. It has hardly been tested at this nucleus, and may be several times off.", "Spin–orbit coupling is left out, which can move the gradients at and beside W and Ir. In our tests it moved some heavy elements' by next to nothing, and Bi's in Bi₂Se₃ by over half.", "The gradients are those of the magnetic state, whose order, uneven filling of the orbitals or slight distortion can give a site a gradient or an asymmetry that the structure's symmetry forbids.", "The remaining notes are on the crystal's structure and ground state.", "r²SCAN puts the magnetic metals Cr, Fe and Co too low in energy beside many of their compounds, so one that has been made can seem unstable, most of all where that element is among its competing phases.", "r²SCAN can give a metal moments that are too large, or that the real one lacks, and can choose the wrong order."], "structure": {"cell": {"a": 3.723, "c": 7.53}, "sites": [["W", "2a", 0, 0, 0], ["Fe", "2b", 0, 0, 0.5], ["Ni", "2c", 0, 0.5, 0.25], ["Ir", "2d", 0, 0.5, 0.75]], "relaxed_in": "r²SCAN", "starting_structure": "a calculated one from the Alexandria database"}, "values": {"sites": {"Ir": {"isomer_shift_mm_per_s": 1.25, "quadrupole_splitting_mm_per_s": -1.61, "Vzz_1e21_V_per_m2": -10.4, "asymmetry": 0, "Vzz_axis": "along c", "contact_hyperfine_field_T": null}}}, "ground_state": {"method": "r²SCAN", "program": "dft", "energy_above_hull_meV_per_atom": 64, "magnetic_order": "ferromagnetic"}, "notes_on_the_results": {"notes": ["The parameters are for atoms at rest. Velocities are for the γ ray of 73 keV. The splitting has the sign of eQVzz, for the ground level's tabulated quadrupole moment Q of +751 mb (Stone, IAEA, INDC(NDS)-0833, 2021).", "At Ir the calculation gives a contact hyperfine field of −41.1 T, counted as positive along the crystal's net spin moment.", "By Löwdin's projections in the DFT code, Ir's d orbitals hold 7.96 electrons, and dxy + dx²−y² − (dxz + dyz)/2 − dz² is +0.07, with z along the axis of Vzz. These counts move charge from anions to cations, so they compare only between sites with like neighbours, and to about 0.03 electron. A positive imbalance makes Vzz more positive, but uneven p orbitals, which aren't counted, often outweigh it.", "The isomer shift is against Ir metal, from the density at the nucleus by a straight line that is fitted to the measured shifts of 7 sites. So few sites make the known error itself unsure, and five of them are complex ions, which we calculated in salts of our own choice."]}, "run_times": {"this_property": ["r²SCAN single point with electric field gradients (4 atoms, 21,296 k-points, spin-polarised): 62 s on 16 vCPUs (Intel Xeon).", "r²SCAN single point with electric field gradients on a coarser k-mesh as a check (4 atoms, 7,776 k-points, spin-polarised): 1.9 min on 4 vCPUs (Intel Xeon).", "r²SCAN single point (4 atoms, 3,888 k-points, spin-polarised): 2.3 min on 4 vCPUs (AMD EPYC).", "Together these used 33 vCPU-minutes."]}}